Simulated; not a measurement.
{"formula": "Ti4Rh3Ir", "space_group": "P4/mmm", "property": "relaxed structure and formation energy", "method": {"name": "r²SCAN", "program": "dft", "known_error": "On alloys and other crystals with few anions or none in our tests, it missed measured formation enthalpies by 0.05 eV per atom and volumes by 1.5% on average. Its competing phases and elements may have used any of our builds. Put on one zero, their energies agreed within 0.13 meV per atom in nine of ten, but about one magnetic run in fifty ended in another state."}, "notes": ["A learned potential took the relaxation's first steps, and DFT finished it. No distortion of lower symmetry was looked for, except any that an order of spins or orbitals brings, so the crystal may be unstable against one.", "The values with spin–orbit coupling rest on a further run, with no atom moved. All the others leave it out.", "The hull is built from a list of measured and predicted phases of these elements, in the same method. Most of those were relaxed by a learned potential and then loosely by DFT, which in a few left the potential's cell as it was.", "In our tests the cohesive energies of 22 transition metals missed by 0.4 eV per atom on average, and a compound carries its elements' errors in proportion.", "The states at the Fermi level are averaged over about 0.1 eV.", "A label such as Ti1 counts that element's sites, in the structure's order.", "The formation energy is relative to ω-Ti (lower in r²SCAN than its usual form), fcc Rh and fcc Ir.", "Our list of phases has no other structure of this formula, so none was compared."], "structure": {"cell": {"a": 2.939, "c": 13.658}, "sites": [["Ti", "2g", 0, 0, 0.1246], ["Ti", "2g", 0, 0, 0.3741], ["Rh", "1c", 0.5, 0.5, 0], ["Rh", "2h", 0.5, 0.5, 0.2479], ["Ir", "1d", 0.5, 0.5, 0.5]], "relaxed_in": "r²SCAN", "before_relaxation": {"source": "a calculated one from the Alexandria database", "space_group": "P4/mmm", "cell": {"a": 2.939, "c": 13.908}, "sites": [["Ti", "2g", 0, 0, 0.1247], ["Ti", "2g", 0, 0, 0.3746], ["Rh", "1c", 0.5, 0.5, 0], ["Rh", "2h", 0.5, 0.5, 0.2487], ["Ir", "1d", 0.5, 0.5, 0.5]]}}, "values": {"formation_energy_eV_per_atom": -0.827, "energy_above_hull_meV_per_atom": 27, "cohesive_energy_eV_per_atom": 6.1, "band_gap_eV": 0.0, "states_at_fermi_level_per_eV_per_atom": 1.12, "unenhanced_sommerfeld_coefficient_mJ_per_K2_per_mol_of_atoms": 2.64, "density_g_per_cm3": 9.75, "volume_Å3_per_atom": 14.75, "magnetic_order": "none", "formation_energy_with_spin_orbit_eV_per_atom": -0.825, "band_gap_with_spin_orbit_eV": 0.0, "states_at_fermi_level_with_spin_orbit_per_eV_per_atom": 1.13, "dimensions_of_bonding": 3, "is_polar": false, "nearest_neighbours_Å": {"Ti–Rh": 2.68, "Ti–Ir": 2.7}, "neighbours": {"Ti1": "8 Rh (4 at 2.68 and 4 at 2.69 Å) and 6 Ti (4 at 2.94, 1 at 3.40 and 1 at 3.41 Å)", "Ti2": "4 Ir at 2.70 Å, 4 Rh at 2.70 Å and 6 Ti (4 at 2.94, 1 at 3.41 and 1 at 3.44 Å)", "Rh1": "8 Ti at 2.69 Å and 4 Rh at 2.94 Å [cuboctahedron]", "Rh2": "8 Ti (4 at 2.68 and 4 at 2.70 Å) and 4 Rh at 2.94 Å [cuboctahedron]", "Ir": "8 Ti at 2.70 Å and 4 Ir at 2.94 Å [cuboctahedron]"}, "shortest_distances_of_other_pairs_Å": {"Rh–Ir": 3.44}, "lowest_mixture_of_other_formulas": [{"formula": "TiRh", "space_group": "Cmcm", "share_of_atoms": 0.5, "formation_energy_eV_per_atom": -0.814, "structure_is_by_analogy": true}, {"formula": "Ti2RhIr", "space_group": "Cmcm", "share_of_atoms": 0.5, "formation_energy_eV_per_atom": -0.895, "structure_is_by_analogy": true}], "energy_above_that_mixture_meV_per_atom": 27}, "notes_on_the_results": {"notes": ["No lower state came from starting with parallel or opposed spins."]}, "run_times": {"relaxation_and_ground_state": ["The learned potential PET-MAD, first guess at the structure, which DFT may not use (8 atoms): 12 s on 4 vCPUs (AMD EPYC).", "r²SCAN single point, 18 runs: from 7 s (8 atoms, 288 k-points, light settings) to 32 s (16 atoms, 144 k-points, spin-polarised, light settings) on 4 vCPUs (AMD EPYC), summing to 5.0 min.", "r²SCAN single point, 2 runs (16 atoms, 144 k-points, spin-polarised, light settings): 11 to 16 s each on 16 vCPUs (AMD EPYC).", "r²SCAN relaxation (8 atoms, 324 k-points, 6 steps): 20 s on 4 vCPUs (AMD EPYC).", "r²SCAN relaxation (8 atoms, 864 k-points, 4 steps): 13 s on 16 vCPUs (AMD EPYC).", "r²SCAN single point with band energies (8 atoms, 507 k-points, bands at 198 k-points): 9 s on 16 vCPUs (AMD EPYC).", "r²SCAN single point with density of states (8 atoms, 200 k-points, 1,600-point k-mesh for the density of states): 20 s on 4 vCPUs (AMD EPYC).", "r²SCAN+SOC single point with density of states (8 atoms, 200 k-points, 1,600-point k-mesh for the density of states): 21 s on 16 vCPUs (AMD EPYC).", "Together these used 42 vCPU-minutes."]}}